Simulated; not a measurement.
{"formula": "La2GeSe", "space_group": "P4/mmm", "property": "relaxed structure and formation energy", "method": {"name": "r²SCAN+rVV10", "program": "dft", "known_error": "On compounds with a large volume per atom in our tests, it missed measured formation enthalpies by 0.06 eV per atom and volumes by 1.7% on average. Its competing phases and elements may have used one too. Put on one zero, their energies agreed within 0.13 meV per atom in nine of ten, but about one magnetic run in fifty ended in another state."}, "notes": ["A learned potential took the relaxation's first steps, and DFT finished it. No distortion of lower symmetry was looked for, except any that an order of spins or orbitals brings, so the crystal may be unstable against one.", "The hull is built from a list of measured and predicted phases of these elements, in the same method. Most of those were relaxed by a learned potential and then loosely by DFT, which in a few left the potential's cell as it was.", "The states at the Fermi level are averaged over about 0.1 eV.", "A label such as La1 counts that element's sites, in the structure's order.", "The formation energy is relative to double hcp La, diamond Ge and trigonal Se."], "structure": {"cell": {"a": 4.365, "c": 6.151}, "sites": [["La", "1a", 0, 0, 0], ["La", "1d", 0.5, 0.5, 0.5], ["Ge", "1b", 0, 0, 0.5], ["Se", "1c", 0.5, 0.5, 0]], "relaxed_in": "r²SCAN+rVV10", "before_relaxation": {"source": "a calculated one, made by putting other elements into a structure from the Materials Project or the Crystallography Open Database and relaxing it with the learned potential PET-OMat", "space_group": "P4/mmm", "cell": {"a": 4.375, "c": 6.162}, "sites": [["La", "1a", 0, 0, 0], ["La", "1d", 0.5, 0.5, 0.5], ["Ge", "1b", 0, 0, 0.5], ["Se", "1c", 0.5, 0.5, 0]]}}, "values": {"formation_energy_eV_per_atom": -1.69, "energy_above_hull_meV_per_atom": 0, "cohesive_energy_eV_per_atom": 5.5, "band_gap_eV": 0.0, "states_at_fermi_level_per_eV_per_atom": 0.23, "unenhanced_sommerfeld_coefficient_mJ_per_K2_per_mol_of_atoms": 0.54, "density_g_per_cm3": 6.09, "volume_Å3_per_atom": 29.29, "magnetic_order": "none", "dimensions_of_bonding": 3, "is_polar": false, "nearest_neighbours_Å": {"La–Ge": 3.08, "La–Se": 3.08}, "neighbours": {"La1": "2 Ge at 3.08 Å and 4 Se at 3.09 Å", "La2": "2 Se at 3.08 Å and 4 Ge at 3.09 Å", "Ge": "6 La (2 at 3.08 and 4 at 3.09 Å) [octahedron]", "Se": "6 La (2 at 3.08 and 4 at 3.09 Å) [SeLa₆ octahedron]"}, "lowest_mixture_of_other_formulas": [{"formula": "La3GeSe2", "space_group": "Immm", "share_of_atoms": 0.75, "formation_energy_eV_per_atom": -1.928, "structure_is_from": "OQMD"}, {"formula": "LaGe", "space_group": "Cmcm", "share_of_atoms": 0.25, "formation_energy_eV_per_atom": -0.961, "structure_is_from": "the Materials Project"}], "energy_above_that_mixture_meV_per_atom": -4}, "notes_on_the_results": {"notes": ["Through its 4 Se, La1 shares edges with 4 La, and corners with 12 La (La–Se–La 90 to 180°). Through its 2 Se, La2 shares corners with 10 La (La–Se–La 90 to 180°). That count leaves out Ge.", "Another structure of this formula, one from Alexandria in space group C2/c, lies 5 meV per atom above the crystal, which counts as a tie, and has nearly the same volume.", "No lower state came from starting with parallel spins.", "Its electrons could fill whole bands, but these overlap the next by at least 0.91 eV."]}, "run_times": {"relaxation_and_ground_state": ["r²SCAN+rVV10 single point, 4 runs (4 atoms): from 4 s (256 k-points, light settings) to 13 s (256 k-points, spin-polarised, light settings) on 4 vCPUs, summing to 29 s.", "r²SCAN+rVV10 relaxation (4 atoms, 288 k-points, 5 steps): 11 s on 4 vCPUs (Intel Xeon 6975P-C).", "r²SCAN+rVV10 relaxation (4 atoms, 1,792 k-points, 4 steps): 12 s on 16 vCPUs (AMD EPYC).", "r²SCAN+rVV10 single point with band energies (4 atoms, 392 k-points, bands at 186 k-points): 7 s on 16 vCPUs (AMD EPYC).", "Together these used 7.7 vCPU-minutes."]}}